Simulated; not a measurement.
{"material": "amorphous SiO₂/largely crystalline HfO₂ with an oxide layer of 75% Mo and 25% In", "family": "dipole layers between amorphous silica and largely crystalline hafnia", "design": {"dopant": "Mo", "codopant": "In", "share": 25}, "added_cations_1e14_per_cm2": {"In": 1.81, "Mo": 5.44}, "method": "Learned potentials made this structure. NEP89 quenched the two films, and PET-MAD relaxed them, and then, with every mass set to 25 u, melted the middle of the stack at 5000 K, held it at 3200 K for 4.5 ps, cooled it to 1400 K in 9 ps and then to 100 K, and relaxed it. r²SCAN at 500 eV (PAW, Γ point, dipole correction) then relaxed it for up to 12 steps, towards 0.12 eV/Å. Atoms tagged 0 stayed where the potentials put them, and those tagged 2 moved as one body. The undoped stacks' and crystalline oxides' values were calculated beforehand in the DFT code, with the same PAW files. A threshold shift is the vacuum step of a blank, which is the same stack with a layer of HfO₂, less this stack's.", "check_against_measurements": "This method missed its check: for six elements, differences between mean shifts were 0.32 V off, where 0.25 was allowed and predicting no change gives 0.44. That supports a large change's direction, and not its size. The other quantities are unchecked. No measured shift was compared for In. No measured shift was compared for Mo.", "limits": "There is no silicon channel, gate metal or fixed charge, and the layer was put at the interface by hand. The potentials have no explicit long-range electrostatics. PET-MAD's energies favour large dipoles more than r²SCAN's do, so it probably exaggerates differences between layers. The slab's free faces can set its gap. The melt's height is fixed by an assumed volume for each oxide, which the added thickness mostly repeats.", "note": "This is one small glass. Its step scatters from glass to glass by 0.6 to 1.2 V, depending on the layer, so only the mean of many is a prediction. A state's shares are as the DFT code divides it among the atoms, and another division would give other shares.", "zero_of_the_shifts": "The blank only adds HfO₂ to HfO₂, which should shift nothing, yet its vacuum step lies 0.26 ± 0.05 V from that of the stack with no layer, for an unknown cause. So the zero of these shifts is unsure by about that much, and those from the blank were mostly more negative than the measured ones.", "threshold_shift_of_all_cells_V": {"mean": -0.289, "standard_error": 0.073, "cells": 125, "mean_from_the_stack_with_no_layer": -0.028}, "r2SCAN": {"vacuum_step_hafnia_less_silica_eV": -1.233, "slab_gap_eV": 2.185, "highest_filled_state_shares": {"O": 0.95, "Si": 0.0, "Hf": 0.05, "Mo": 0.0, "In": 0.0}, "lowest_empty_state_shares": {"O": 0.35, "Si": 0.0, "Hf": 0.02, "Mo": 0.62, "In": 0.01}, "threshold_shift_V": -0.375, "largest_force_left_eV_per_angstrom": 0.329, "dopants": {"In": {"effective_coordination_number": 5.17, "oxygen_bond_angstrom": 2.138, "share_of_its_oxygens_on_Si": 0.09, "share_of_its_oxygens_on_Hf": 0.64}, "Mo": {"effective_coordination_number": 4.07, "oxygen_bond_angstrom": 1.789, "share_of_its_oxygens_on_Si": 0.28, "share_of_its_oxygens_on_Hf": 0.28}}, "Si_O_Si_bridges": 44, "oxygens_on_one_Si": 8, "O_O_bonds": 0}, "structure_from_the_learned_potentials": {"cell_angstrom": [10.5, 10.5, 30.0], "elements": "O O O Si O Si O Si O O O Si Si O Si O Si O O Si O O O Si Si O O O Si Si O Si O Si O Si O Si O Si O O Si O Si O O O O Si O O O O O O O O O O Si O Si O Si O O O O O Si O Hf Hf O Hf O O O O O O Hf O Hf Hf O Hf O Hf O O O O O Hf Hf Hf O O Hf O Hf O O O O Hf Hf O O O Hf O O O Hf O O Hf O O O Hf O O O O O O Hf O Hf O O O Hf O O Hf O O Hf O Mo O O Mo O O In O Mo O O Mo Mo O O O O O O O O O O O In Mo O O O", "tags": "11101001101000111110100100000011100101010110010010110101001111001000111022211212212212111122111211121212112121212212112221222121211121221212122111111111111111111111111111111", "positions_angstrom": [[3.196, 6.59, 13.615], [3.909, 2.128, 11.174], [4.292, 0.184, 9.486], [3.048, 6.274, 8.31], [3.759, 4.868, 11.771], [3.704, 4.766, 5.844], [3.866, 1.414, 7.355], [4.292, 0.563, 11.041], [1.165, 8.137, 11.74], [5.513, 8.206, 5.23], [10.473, 5.935, 10.574], [8.765, 9.824, 6.162], [5.03, 0.634, 8.172], [2.208, 0.648, 5.406], [2.574, 8.695, 11.131], [5.849, 0.285, 11.418], [5.712, 7.367, 8.898], [7.398, 10.161, 14.933], [8.385, 10.102, 10.914], [8.962, 6.721, 6.354], [5.668, 6.492, 12.716], [8.94, 5.704, 7.633], [10.147, 10.12, 5.318], [4.138, 6.353, 12.293], [7.987, 1.631, 8.149], [7.657, 6.452, 5.383], [0.04, 3.918, 8.79], [5.44, 9.821, 7.28], [5.764, 9.775, 5.673], [8.961, 4.293, 8.43], [3.221, 10.06, 11.754], [6.863, 9.567, 11.048], [0.248, 0.273, 9.762], [3.611, 1.467, 5.754], [2.461, 5.691, 5.241], [0.511, 2.757, 12.501], [8.666, 0.412, 7.352], [9.46, 0.792, 10.597], [1.766, 6.825, 7.488], [0.809, 9.466, 8.984], [6.324, 6.992, 7.427], [7.951, 4.368, 9.647], [4.518, 3.44, 11.911], [6.371, 1.542, 8.222], [6.106, 6.777, 5.822], [10.033, 1.584, 11.889], [8.414, 3.063, 7.5], [5.112, 5.533, 5.418], [2.237, 9.016, 9.588], [1.471, 6.856, 5.879], [6.365, 8.641, 9.746], [10.277, 8.281, 9.468], [4.819, 0.511, 5.078], [1.035, 3.679, 11.251], [8.879, 8.308, 6.758], [5.961, 3.701, 11.224], [3.632, 4.993, 7.465], [3.628, 3.132, 5.432], [3.69, 7.523, 11.275], [8.587, 1.743, 9.643], [10.382, 7.506, 10.912], [5.972, 6.073, 9.893], [1.202, 9.896, 5.824], [1.726, 8.403, 5.345], [6.856, 4.913, 10.647], [1.096, 9.805, 7.429], [4.09, 7.516, 8.508], [7.354, 10.024, 5.346], [7.773, 5.422, 11.898], [2.292, 5.457, 9.548], [0.887, 4.722, 9.999], [10.402, 6.494, 5.612], [4.086, 9.436, 24.488], [9.342, 9.432, 24.5], [5.232, 0.684, 24.922], [8.305, 9.484, 20.797], [3.63, 7.842, 16.249], [0.306, 2.432, 23.104], [1.846, 9.676, 19.25], [5.558, 5.935, 23.103], [5.228, 4.186, 24.917], [9.38, 7.757, 21.031], [4.082, 5.933, 24.488], [8.088, 2.432, 22.917], [0.349, 0.718, 19.688], [1.423, 0.684, 23.386], [4.26, 4.124, 21.031], [8.432, 5.931, 20.798], [4.519, 6.082, 19.401], [5.756, 7.655, 19.738], [0.309, 9.433, 23.105], [8.084, 5.935, 22.917], [9.46, 0.701, 21.157], [1.768, 7.571, 21.045], [1.692, 0.715, 21.27], [1.418, 7.682, 23.382], [2.827, 3.451, 17.517], [3.086, 2.411, 20.734], [6.954, 7.694, 21.321], [2.792, 0.688, 24.861], [8.322, 2.487, 20.819], [10.485, 7.678, 24.915], [3.043, 5.818, 20.734], [5.228, 7.684, 24.919], [9.97, 5.908, 19.292], [1.873, 2.102, 13.198], [8.046, 0.684, 24.879], [3.1, 9.412, 20.849], [4.083, 2.433, 24.49], [4.239, 0.596, 20.739], [2.831, 5.93, 22.899], [2.358, 10.276, 16.746], [1.42, 4.182, 23.383], [2.837, 9.444, 22.9], [4.229, 2.68, 16.038], [5.563, 9.436, 23.109], [5.669, 4.291, 19.556], [6.604, 2.38, 15.014], [2.789, 4.185, 24.856], [9.34, 2.429, 24.5], [0.303, 5.93, 23.1], [6.953, 4.226, 21.262], [8.043, 7.684, 24.874], [6.674, 4.184, 23.399], [10.485, 4.18, 24.918], [4.889, 4.422, 17.57], [2.836, 2.431, 22.899], [1.662, 4.122, 21.22], [2.789, 7.686, 24.851], [4.297, 7.836, 21.122], [5.818, 0.841, 19.392], [9.463, 4.166, 21.004], [9.338, 5.93, 24.499], [4.344, 2.488, 19.043], [8.042, 4.183, 24.873], [8.092, 9.441, 22.918], [0.39, 4.118, 19.412], [10.49, 0.681, 24.92], [2.329, 4.897, 18.983], [6.678, 0.685, 23.403], [0.988, 7.035, 15.166], [5.562, 2.434, 23.109], [6.673, 7.685, 23.4], [6.791, 9.441, 19.386], [5.92, 3.965, 16.078], [4.435, 3.045, 13.486], [5.656, 5.253, 15.021], [3.213, 2.014, 14.533], [7.477, 4.139, 16.789], [2.694, 4.997, 15.997], [10.396, 3.061, 15.706], [7.972, 6.91, 14.377], [2.598, 6.606, 15.32], [9.114, 7.642, 11.915], [9.7, 9.612, 19.183], [7.392, 1.028, 15.914], [7.534, 7.039, 12.778], [0.652, 3.915, 17.374], [1.812, 2.258, 19.114], [10.268, 3.501, 13.727], [6.921, 0.749, 21.186], [9.735, 2.359, 19.263], [1.894, 2.281, 15.866], [9.097, 1.527, 16.226], [6.368, 0.724, 17.372], [6.903, 2.555, 19.342], [7.008, 6.006, 19.337], [4.288, 9.122, 18.786], [0.292, 7.807, 19.47], [2.829, 8.928, 17.627], [6.817, 8.709, 12.421], [3.714, 0.422, 14.459], [1.576, 7.643, 17.782]]}, "structure_after_r2SCAN": {"cell_angstrom": [10.5, 10.5, 30.0], "elements": "O O O Si O Si O Si O O O Si Si O Si O Si O O Si O O O Si Si O O O Si Si O Si O Si O Si O Si O Si O O Si O Si O O O O Si O O O O O O O O O O Si O Si O Si O O O O O Si O Hf Hf O Hf O O O O O O Hf O Hf Hf O Hf O Hf O O O O O Hf Hf Hf O O Hf O Hf O O O O Hf Hf O O O Hf O O O Hf O O Hf O O O Hf O O O O O O Hf O Hf O O O Hf O O Hf O O Hf O Mo O O Mo O O In O Mo O O Mo Mo O O O O O O O O O O O In Mo O O O", "tags": "11101001101000111110100100000011100101010110010010110101001111001000111022211212212212111122111211121212112121212212112221222121211121221212122111111111111111111111111111111", "positions_angstrom": [[3.136, 6.462, 13.71], [3.862, 2.124, 11.107], [4.282, 0.152, 9.471], [3.048, 6.274, 8.31], [3.73, 4.855, 11.774], [3.704, 4.766, 5.844], [3.866, 1.414, 7.355], [4.254, 0.558, 11.02], [1.076, 8.186, 11.75], [5.513, 8.206, 5.23], [10.482, 5.941, 10.569], [8.765, 9.824, 6.162], [5.03, 0.634, 8.172], [2.208, 0.648, 5.406], [2.508, 8.701, 11.156], [5.81, 0.287, 11.414], [5.708, 7.363, 8.897], [7.257, 9.764, 15.104], [8.355, 10.111, 10.909], [8.962, 6.721, 6.354], [5.586, 6.546, 12.741], [8.94, 5.704, 7.633], [10.147, 10.12, 5.318], [4.062, 6.329, 12.351], [7.987, 1.631, 8.149], [7.657, 6.452, 5.383], [0.04, 3.918, 8.79], [5.44, 9.821, 7.28], [5.764, 9.775, 5.673], [8.961, 4.293, 8.43], [3.183, 10.067, 11.75], [6.835, 9.574, 11.052], [0.225, 0.259, 9.751], [3.611, 1.467, 5.754], [2.461, 5.691, 5.241], [0.49, 2.756, 12.495], [8.666, 0.412, 7.352], [9.446, 0.787, 10.593], [1.766, 6.825, 7.488], [0.786, 9.453, 8.976], [6.324, 6.992, 7.427], [7.963, 4.386, 9.658], [4.482, 3.418, 11.871], [6.371, 1.542, 8.222], [6.106, 6.777, 5.822], [10.033, 1.565, 11.878], [8.414, 3.063, 7.5], [5.112, 5.533, 5.418], [2.206, 8.991, 9.599], [1.471, 6.856, 5.879], [6.351, 8.632, 9.756], [10.243, 8.272, 9.447], [4.819, 0.511, 5.078], [1.018, 3.682, 11.248], [8.879, 8.308, 6.758], [5.918, 3.679, 11.166], [3.632, 4.993, 7.465], [3.628, 3.132, 5.432], [3.578, 7.501, 11.351], [8.58, 1.748, 9.642], [10.329, 7.507, 10.9], [5.958, 6.068, 9.885], [1.202, 9.896, 5.824], [1.726, 8.403, 5.345], [6.831, 4.898, 10.635], [1.096, 9.805, 7.429], [4.09, 7.516, 8.508], [7.354, 10.024, 5.346], [7.678, 5.395, 11.933], [2.292, 5.451, 9.542], [0.886, 4.72, 9.998], [10.402, 6.494, 5.612], [3.893, 9.459, 24.447], [9.15, 9.454, 24.459], [5.04, 0.706, 24.881], [8.117, 9.493, 20.762], [3.35, 8.181, 16.01], [0.114, 2.454, 23.062], [1.624, 9.66, 19.256], [5.366, 5.958, 23.062], [5.036, 4.209, 24.876], [9.22, 7.793, 21.004], [3.889, 5.956, 24.446], [7.896, 2.455, 22.876], [0.152, 0.736, 19.657], [1.231, 0.706, 23.344], [4.069, 4.17, 21.018], [8.272, 5.982, 20.784], [4.358, 6.046, 19.266], [5.579, 7.653, 19.655], [0.117, 9.456, 23.064], [7.891, 5.958, 22.875], [9.27, 0.715, 21.128], [1.578, 7.589, 21.008], [1.505, 0.743, 21.233], [1.226, 7.705, 23.34], [2.538, 3.454, 17.458], [2.885, 2.49, 20.678], [6.756, 7.719, 21.27], [2.6, 0.711, 24.82], [8.146, 2.5, 20.795], [10.293, 7.701, 24.874], [2.883, 5.838, 20.665], [5.036, 7.707, 24.877], [9.798, 5.952, 19.262], [1.864, 2.115, 13.169], [7.854, 0.707, 24.837], [2.902, 9.44, 20.81], [3.89, 2.456, 24.449], [4.015, 0.661, 20.588], [2.639, 5.953, 22.857], [2.074, 10.535, 16.893], [1.227, 4.204, 23.342], [2.645, 9.467, 22.859], [4.127, 2.918, 16.028], [5.371, 9.459, 23.067], [5.546, 4.318, 19.536], [6.466, 2.029, 14.962], [2.596, 4.208, 24.815], [9.148, 2.452, 24.459], [0.111, 5.953, 23.059], [6.773, 4.249, 21.221], [7.851, 7.707, 24.832], [6.481, 4.207, 23.358], [10.293, 4.203, 24.876], [5.724, 4.406, 17.467], [2.643, 2.454, 22.858], [1.465, 4.136, 21.18], [2.597, 7.708, 24.809], [4.097, 7.836, 21.002], [5.652, 0.838, 19.358], [9.272, 4.195, 20.972], [9.145, 5.952, 24.458], [4.119, 2.714, 18.911], [7.85, 4.206, 24.832], [7.9, 9.464, 22.876], [0.181, 4.149, 19.383], [10.297, 0.704, 24.879], [2.113, 4.915, 18.958], [6.485, 0.708, 23.361], [0.79, 6.821, 15.111], [5.37, 2.457, 23.068], [6.48, 7.708, 23.359], [6.587, 9.452, 19.358], [6.195, 3.818, 15.866], [4.421, 2.982, 13.428], [5.736, 5.022, 14.797], [3.147, 2.114, 14.561], [7.973, 3.933, 15.979], [2.783, 5.236, 16.297], [9.981, 3.131, 15.696], [7.92, 6.9, 14.374], [2.441, 6.678, 15.366], [9.039, 7.605, 11.866], [9.494, 9.634, 19.142], [7.3, 0.737, 15.914], [7.468, 7.034, 12.78], [0.442, 3.911, 17.34], [1.604, 2.266, 19.08], [10.216, 3.485, 13.696], [6.726, 0.749, 21.155], [9.531, 2.38, 19.234], [1.729, 2.486, 15.764], [8.998, 1.269, 16.138], [6.262, 0.68, 17.386], [6.72, 2.541, 19.336], [6.873, 6.055, 19.326], [4.078, 9.154, 18.667], [0.135, 7.844, 19.405], [2.616, 9.071, 17.528], [6.805, 8.73, 12.43], [3.598, 0.504, 14.642], [1.419, 7.727, 17.67]]}, "run_times": ["melt and quench of 2 cells with the learned potential PET-MAD, 64 runs (173 atoms): 3,303 to 6,552 s each on 4 vCPUs (AMD EPYC).", "r²SCAN relaxation, 128 runs (173 atoms): 122 to 1,024 s each on 16 vCPUs (AMD EPYC, Intel Xeon).", "HSE06 single point, 3 runs (173 atoms): 577 to 1,211 s each on 16 vCPUs (AMD EPYC, Intel Xeon)."]}